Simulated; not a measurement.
{"formula": "La4Co3C5", "space_group": "C2/m", "property": "magnetic ground state among collinear orders", "method": {"name": "r²SCAN", "program": "dft", "known_error": "On metals of V to Ni other than oxides and halides in our tests, it told rightly whether a magnet has a net moment or is an antiferromagnet in 82 of 96, made strong magnets' net moments 14% too large on average, and gave moments to 13 of 22 that have no magnetic order. Its competing phases and elements may have used any of our builds. Put on one zero, their energies agreed within 0.13 meV per atom in nine of ten, but about one magnetic run in fifty ended in another state."}, "notes": ["The moments are spins alone, and a site's is that within a sphere whose radius is about 0.4 of its atom's shortest bond.", "A label such as La1 counts that element's sites, in the structure's order.", "r²SCAN puts the magnetic metals Cr, Fe and Co too low in energy beside many of their compounds, so one that has been made can seem unstable, most of all where that element is among its competing phases.", "Plain r²SCAN's moments in the antiferromagnetic metals that we tested were about right where the measured ones are large, but 1 to 2 μB too high where those are about 2 μB or less. Plain r²SCAN also gives moments, small or large, to many metals that have no magnetic order."], "caution": "Some of these results are doubtful; see the notes after them.", "structure": {"cell": {"a": 11.659, "b": 3.885, "c": 9.689, "beta": 111.74}, "sites": [["La", "4i", 0.1028, 0, 0.3945], ["La", "4i", 0.2545, 0, 0.8381], ["Co", "2a", 0, 0, 0], ["Co", "4i", 0.4584, 0, 0.1641], ["C", "2b", 0, 0.5, 0], ["C", "4i", 0.3186, 0, 0.3809], ["C", "4i", 0.3988, 0, 0.3109]], "relaxed_in": "r²SCAN", "starting_structure": "a calculated one from the Alexandria database"}, "values": {"magnetic_order": "antiferromagnetic", "kind_of_order_is_decided_in_this_method": true, "net_moment_μB_per_formula_unit": 0.0, "site_moments_μB": {"La1": [0.07, -0.07], "Co1": [1.38, -1.38], "Co2": [0.6, -0.6], "C2": [0.03, -0.03]}, "list_of_orders": [{"order": "the ground state's order (spins opposed in none of the Co1–Co2 pairs at 2.66 Å, all at 4.99 Å and all of the Co2–Co2 pairs at 6.21 Å)", "energy_meV_per_magnetic_atom": -10.7}, {"order": "spins opposed in half of the Co1–Co2 pairs at 2.66 Å, none at 4.99 Å and none of the Co2–Co2 pairs at 6.21 Å", "energy_meV_per_magnetic_atom": -5.5}, {"order": "spins opposed in none of the Co1–Co2 pairs at 2.66 Å, all at 4.99 Å and none of the Co2–Co2 pairs at 6.21 Å", "energy_meV_per_magnetic_atom": -4.5}, {"order": "parallel spins on Co1 (1.4 μB on only 1/3 of the Co)", "energy_meV_per_magnetic_atom": 0}]}, "ground_state": {"method": "r²SCAN", "program": "dft", "energy_above_hull_meV_per_atom": 45}, "notes_on_the_results": {"notes": ["By their coarse meshes of k-points, the list's energies can be several meV off.", "Spins are parallel out to 3.88 Å, and opposed in all of the Co1–Co2 pairs at 4.98 Å and in all of the Co2–Co2 pairs at 5.10 Å.", "This is the lowest state found from seven collinear starts. The list's distances and energies, per Co, are from rougher runs with fewer k-points, on the structure relaxed from parallel spins. With the two compared states relaxed and with the full k-points, this state lies 14.2 meV per Co below the state whose large Co spins are parallel. The list leaves out further states, from −0.5 up."]}}